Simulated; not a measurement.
{"formula": "FeTe6O13", "space_group": "P-1", "property": "orbital make-up of the electronic states", "method": {"name": "r²SCAN+U (U = 2.5 eV on Fe), with Löwdin's projections of the states", "program": "our DFT code", "known_error": "In our tests on eleven compounds of Cr to Ni, VASP's U, which acts on other orbitals than our DFT code's, gave the d states 1 to 9 points more of the valence edge, in one made the lowest empty state another band's, and moved the d states' centre up by up to 0.4 eV and the anion's p down by up to 0.6 in the five where those were compared, while another choice of orbitals often changes a share by 10 to 60% of itself."}, "notes": ["Our DFT code projects the states on free atoms' orbitals, made orthogonal by Löwdin's method, and our own script averages over energy, so counts and shares are approximate.", "A shell's centre is the mean energy of the middle 80% of its filled states, over all its element's atoms, and its marks are the means around their 10% and 90% points. Its count includes its share of the bonds, so a formally empty shell has one too.", "What a shell has below the lowest energy that is counted, as in the 2s bands of N, O and F, is left out, so its count can be short.", "Energies are from the valence-band top, and states are counted down to −12 eV, or −17 for Te 5s. A shell may have gaps between its marks, so its centre is a mean and needn't be a level. Weight in a distant band can pull a mark far out, and the centre too.", "The U lowers the filled states of the shell that it acts on and raises the empty ones, so these figures depend on its size.", "The shares of the highest filled and the lowest empty state are means over any states that are degenerate with them. Those within 0.3 eV can differ, since a flatter band nearby can outweigh that state.", "The rest of the states lies in shells that aren't named, such as most elements' outer s, or in no orbital, as between the atoms. Most metals' empty p shells aren't projected on, so their neighbours' counts and shares take in part of that weight.", "These states are calculated without spin–orbit coupling, which would split Te 5p.", "The remaining notes are on the crystal's structure and ground state.", "The crystal's structure is within 0.1 Å of space group R-3.", "In our tests on oxides, the gap in r²SCAN with a U missed measured ones by 0.5 eV on average, and was about as often too wide as too narrow.", "r²SCAN+U can choose the wrong magnetic order, or give one to a crystal that really has none.", "With a U, an order of the d orbitals can distort a crystal far more than it really does."], "caution": "The crystal's structure or ground state is in some doubt; see the notes after the results.", "structure": {"cell": {"a": 8.692, "b": 8.721, "c": 8.731, "alpha": 71.92, "beta": 72.01, "gamma": 72.11}, "sites": [["Fe", "2i", 0.2431, 0.2422, 0.2428], ["Te", "2i", 0.031, 0.9209, 0.3229], ["Te", "2i", 0.0777, 0.6773, 0.9706], ["Te", "2i", 0.1668, 0.4871, 0.5575], ["Te", "2i", 0.3248, 0.0295, 0.9202], ["Te", "2i", 0.4418, 0.8331, 0.5135], ["Te", "2i", 0.4876, 0.5577, 0.1663], ["O", "2i", 0.0441, 0.383, 0.1342], ["O", "2i", 0.101, 0.4224, 0.3973], ["O", "2i", 0.11, 0.8751, 0.8008], ["O", "2i", 0.1257, 0.1986, 0.8887], ["O", "2i", 0.1366, 0.0418, 0.3837], ["O", "2i", 0.1972, 0.699, 0.4453], ["O", "2i", 0.2003, 0.8889, 0.1253], ["O", "2i", 0.3001, 0.5551, 0.8045], ["O", "2i", 0.385, 0.1357, 0.0405], ["O", "2i", 0.3973, 0.1011, 0.422], ["O", "2i", 0.4118, 0.4112, 0.4109], ["O", "2i", 0.4213, 0.3975, 0.1016], ["O", "2i", 0.446, 0.196, 0.6983]], "relaxed_in": "r²SCAN+U (U = 2.5 eV on Fe)", "starting_structure": "a calculated one from the Materials Project"}, "values": {"filled_shells": {"Fe 3d": {"electrons_per_atom": 6.1, "centre_eV": -3.26, "lower_mark_eV": -5.9, "upper_mark_eV": -0.3}, "Te 5s": {"electrons_per_atom": 1.4, "centre_eV": -9.58, "lower_mark_eV": -12.6, "upper_mark_eV": -2.2}, "Te 5p": {"electrons_per_atom": 1.9, "centre_eV": -5.73, "lower_mark_eV": -7.9, "upper_mark_eV": -2.3}, "O 2p": {"electrons_per_atom": 4.9, "centre_eV": -4.19, "lower_mark_eV": -7.5, "upper_mark_eV": -2.2}}, "shares_within_0.3_eV_of_the_valence_band_top_percent": {"Fe 3d": 90, "O 2p": 6, "Te 5p": 3, "the rest": 1}, "shares_within_0.3_eV_of_the_conduction_band_bottom_percent": {"Te 5p": 66, "O 2p": 15, "Te 5s": 1, "Fe 3d": 1, "the rest": 17}, "shares_of_the_highest_filled_state_percent": {"Fe 3d": 89, "O 2p": 7, "Te 5p": 3, "the rest": 1}, "shares_of_the_lowest_empty_state_percent": {"Te 5p": 67, "O 2p": 16, "Fe 3d": 1, "the rest": 16}}, "ground_state": {"method": "r²SCAN+U", "program": "our DFT code", "energy_above_hull_meV_per_atom": 2, "magnetic_order": "antiferromagnetic"}, "notes_on_the_results": {"notes": ["The remaining notes are on the crystal's structure and ground state.", "The crystal's relaxation began in space group R-3 with 40 atoms in the primitive cell, and didn't keep that symmetry.", "The electrons with a U may settle in several states, and this is the lowest that a search found in this cell."]}, "run_times": {"this_property": ["Our DFT code, r²SCAN+U single point with density of states (40 atoms, 3×3×3 k-mesh, 7×7×7 k-mesh for the density of states, spin-polarised): 15 min on 16 vCPUs (AMD EPYC)."]}}